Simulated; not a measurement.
{"formula": "Y2Pd5Au5", "space_group": "C2/m", "property": "Mössbauer parameters", "of": {"nucleus": "197Au"}, "method": {"name": "r²SCAN", "program": "dft", "known_error": "Those of linear gold(I) were 11 to 38% too small, and those of square-planar gold(III) up to 1.9 mm/s off, most of all where the measured one is near zero."}, "notes": ["Spin–orbit coupling is left out, which can move the gradients at and beside Au. In our tests it moved some heavy elements' by next to nothing, and Bi's in Bi₂Se₃ by over half.", "The line was fitted to shifts from −1.47 to +2.45 mm/s, so one outside that range may be further off."], "values": {"sites": {"Au1": {"isomer_shift_mm_per_s": null, "quadrupole_splitting_mm_per_s": -2.41, "Vzz_1e21_V_per_m2": -22.6, "asymmetry": 0.21, "Vzz_axis": "at 40° to its shortest bond (to Pd)"}, "Au2": {"isomer_shift_mm_per_s": null, "quadrupole_splitting_mm_per_s": 1.3, "Vzz_1e21_V_per_m2": 11.6, "asymmetry": 0.58, "Vzz_axis": "at 72° to its shortest bond (to Au)"}, "Au3": {"isomer_shift_mm_per_s": null, "quadrupole_splitting_mm_per_s": -1.23, "Vzz_1e21_V_per_m2": -11.3, "asymmetry": 0.38, "Vzz_axis": "at 32° to its shortest bond (to Au)"}}}, "structure": {"cell": {"a": 12.109, "b": 4.149, "c": 9.28, "beta": 114.98}, "sites": [["Y", "4i", 0.0838, 0, 0.7478], ["Pd", "2a", 0, 0, 0], ["Pd", "4i", 0.1672, 0, 0.4947], ["Pd", "4i", 0.2556, 0, 0.2533], ["Au", "2d", 0, 0.5, 0.5], ["Au", "4i", 0.3366, 0, 0.9956], ["Au", "4i", 0.4068, 0, 0.7443]], "relaxed_in": "r²SCAN", "starting_structure": "a calculated one from the Alexandria database"}, "ground_state": {"method": "r²SCAN", "program": "dft", "energy_above_hull_meV_per_atom": 30, "magnetic_order": "none"}, "notes_on_the_results": {"notes": ["The parameters are for atoms at rest. Velocities are for the γ ray of 77.3 keV. The splitting has the sign of eQVzz, for the ground level's tabulated quadrupole moment Q of +547 mb (Stone, IAEA, INDC(NDS)-0833, 2021). A site's number counts its element's sites in the structure's order.", "At Au1 the isomer shift comes out as +3.50 mm/s.", "At Au2 the isomer shift comes out as +2.45 mm/s.", "At Au3 the isomer shift comes out as +2.25 mm/s.", "By Löwdin's projections in the DFT code, Au1's d orbitals hold 9.63 electrons, and dxy + dx²−y² − (dxz + dyz)/2 − dz² is −0.03, with z along the axis of Vzz; Au2's d orbitals hold 9.66 electrons, and dxy + dx²−y² − (dxz + dyz)/2 − dz² is +0.01, with z along the axis of Vzz; Au3's d orbitals hold 9.70 electrons, and dxy + dx²−y² − (dxz + dyz)/2 − dz² is −0.01, with z along the axis of Vzz. These counts move charge from anions to cations, so they compare only between sites with like neighbours, and to about 0.03 electron. A positive imbalance makes Vzz more positive, but uneven p orbitals, which aren't counted, often outweigh it.", "The isomer shift is against a source in Pt, from the density at the nucleus by a straight line that is fitted to the measured shifts of 12 sites. It misses those by nearly a fifth of their range, so the shift isn't given as a value."]}, "run_times": {"this_property": ["r²SCAN single point with electric field gradients (12 atoms, 972 k-points): 67 s on 16 vCPUs (Intel Xeon).", "r²SCAN single point with electric field gradients on a coarser k-mesh as a check (12 atoms, 480 k-points): 38 s on 4 vCPUs (Intel Xeon).", "r²SCAN single point (12 atoms, 480 k-points): 27 s on 16 vCPUs (AMD EPYC).", "Together these used 28 vCPU-minutes."]}}